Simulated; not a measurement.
{"formula": "KPbCeCl6", "space_group": "P-31c", "property": "band gap", "method": {"name": "HSE06, without phonons or spin–orbit coupling", "program": "dft", "known_error": "We have no test on such magnets, and in our tests on 44 magnetic insulators of 3d metals HSE06 missed the measured gap by 0.7 eV on average."}, "notes": ["Spin–orbit coupling, which is left out, may narrow this gap.", "In our tests on 186 insulators with lead, it took 0.3 eV off the gap in the median, and up to 1.4.", "The remaining notes are on the crystal's structure and ground state.", "r²SCAN+U can choose the wrong magnetic order, or give one to a crystal that really has none."], "caution": "The crystal's structure or ground state is in some doubt; see the notes after the results.", "structure": {"cell": {"a": 7.428, "c": 12.988}, "sites": [["K", "2b", 0, 0, 0], ["Pb", "2c", "1/3", "2/3", 0.25], ["Ce", "2d", "2/3", "1/3", 0.25], ["Cl", "12i", 0.0127, 0.3661, 0.6316]], "relaxed_in": "r²SCAN+U (U = 1 eV on Ce)", "starting_structure": "a calculated one from the Alexandria database"}, "values": {"band_gap_eV": 4.86, "gap_type": "direct", "valence_top_at": "M", "conduction_bottom_at": "M", "least_direct_gap_eV": 4.86, "band_gap_with_spin_orbit_eV": null, "sizes_of_the_largest_moments_within_atomic_spheres_μB": {"Ce": 0.98}}, "ground_state": {"method": "r²SCAN+U", "program": "dft", "energy_above_hull_meV_per_atom": 43, "band_gap_eV": 2.18, "band_gap_with_spin_orbit_eV": 2.09, "magnetic_order": "ferromagnetic", "kind_of_order_is_decided_in_this_method": false}, "notes_on_the_results": {"notes": ["Both edges belong to the majority spin.", "HSE06 with spin–orbit coupling isn't set up here for magnets. The change that the coupling makes in r²SCAN+U would leave a gap of 4.77 eV, but what it does to this partly filled shell there needn't hold in HSE06.", "The remaining notes are on the crystal's structure and ground state.", "The magnetic order is undecided, since the lowest states are too close to rank with confidence. The spins lie 7.4 Å or more apart and hardly couple, so they would be paramagnetic at all but the lowest temperatures."]}, "run_times": {"this_property": ["HSE06 single point with band energies (18 atoms, 18 k-points, bands at 2 k-points, spin-polarised): 5.2 min on 16 vCPUs (Intel Xeon)."]}}